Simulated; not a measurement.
{"formula": "Sr2OTe", "space_group": "P4/nmm", "property": "band gap", "method": {"name": "HSE06, without phonons or spin–orbit coupling, but for the values that name the coupling", "program": "dft", "known_error": "In our tests on 150 semiconductors to which it gave 1 to 4 eV, HSE06 missed the measured gap by 0.3 eV on average, and was up to about 1 eV too narrow in ionic ones."}, "notes": ["The change that spin–orbit coupling makes to the gap is from HSE06 made self-consistent with it.", "In our tests on 16 gaps under 4 eV, HSE06 with the coupling was 0.2 eV narrower than measured on average, and it can be 1 eV narrower in an ionic crystal."], "values": {"band_gap_eV": 2.8, "gap_type": "direct", "valence_top_at": "Γ", "conduction_bottom_at": "Γ", "least_direct_gap_eV": 2.8, "band_gap_with_spin_orbit_eV": 2.58, "least_direct_gap_with_spin_orbit_eV": 2.58}, "structure": {"origin_choice": 2, "cell": {"a": 4.76, "c": 9.461}, "sites": [["Sr", "2a", 0.75, 0.25, 0], ["Sr", "2c", 0.25, 0.25, 0.3312], ["O", "2c", 0.25, 0.25, 0.0826], ["Te", "2c", 0.25, 0.25, 0.6928]], "relaxed_in": "r²SCAN+rVV10", "starting_structure": "a calculated one, made by putting other elements into a structure from the Materials Project or the Crystallography Open Database and relaxing it with the learned potential PET-OMat"}, "ground_state": {"method": "r²SCAN+rVV10", "program": "dft", "energy_above_hull_meV_per_atom": 1, "band_gap_eV": 2.31, "band_gap_with_spin_orbit_eV": 2.14, "magnetic_order": "none"}, "run_times": {"this_property": ["HSE06 single point with band energies (8 atoms, 75 k-points, bands at 2 k-points): 21 s on 16 vCPUs (AMD EPYC).", "HSE06 single point (8 atoms, 18 k-points): 6 s on 16 vCPUs (AMD EPYC).", "HSE06+SOC single point (8 atoms, 18 k-points): 23 s on 16 vCPUs (Intel Xeon).", "Together these used 13 vCPU-minutes."]}}